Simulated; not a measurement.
{"formula": "GdNiGe2", "space_group": "Cmcm", "property": "plasma frequency and Fermi velocity", "method": {"name": "r²SCAN", "program": "The DFT code and BoltzTraP2 26.3.1", "known_error": "In our tests on 28 metals, its plasma frequencies missed the measured ones by 13% in the median and were mostly too high, most of all in the magnets Fe and FeSn, at 1.7 and 2.6 times the measured."}, "notes": ["BoltzTraP2 interpolated the bands from 265 irreducible k-points. The sums over the Fermi surface are at 300 K, without spin–orbit coupling. The plasma frequency is Drude's, unscreened. All electrons are taken to have one mean free path λ, which isn't calculated. Correlations that make electrons heavier are left out.", "These are the figures of the magnetic order that is given, and can change much with that order.", "The remaining notes are on the crystal's structure and ground state.", "r²SCAN can choose the wrong magnetic order in a metal."], "caution": "The crystal's structure or ground state is in some doubt; see the notes after the results.", "structure": {"cell": {"a": 4.134, "b": 16.656, "c": 4.143}, "sites": [["Gd", "4c", 0, 0.1085, 0.25], ["Ni", "4c", 0, 0.32, 0.25], ["Ge", "4c", 0, 0.4579, 0.25], ["Ge", "4c", 0, 0.7493, 0.25]], "relaxed_in": "r²SCAN", "starting_structure": "a calculated one from the Open Quantum Materials Database"}, "values": {"plasma_frequency_eV": 4.31, "rms_fermi_velocity_1e5_m_per_s": 5.65, "resistivity_times_mean_free_path_1e-16_ohm_m2": 16.1, "lowest_plasma_frequency_eV": 3.2, "highest_plasma_frequency_eV": 4.83, "resistivity_times_mean_free_path_along_best_axis_1e-16_ohm_m2": 13.2, "resistivity_times_mean_free_path_along_worst_axis_1e-16_ohm_m2": 26.3}, "ground_state": {"method": "r²SCAN", "program": "dft", "energy_above_hull_meV_per_atom": 0, "magnetic_order": "antiferromagnetic"}, "notes_on_the_results": {"notes": ["The plasma frequency is 4.83 eV along a, 4.72 along c and 3.20 along b, with a root mean square of 4.31. On their own k-mesh, these sums have 0.40 states per eV and atom at the Fermi level.", "The resistivity times λ is 13.2 × 10⁻¹⁶ Ω m² along a, 13.8 along c and 26.3 along b, with a harmonic mean of 16.1.", "The remaining notes are on the crystal's structure and ground state.", "Learned potentials relaxed some other structures of this formula and put them higher, and DFT didn't calculate them, so one may still be lower."]}, "run_times": {"this_property": ["r²SCAN single point with band energies, 3 runs (8 atoms, 576 k-points, spin-polarised): from 33 s (bands at 112 k-points) to 56 s (bands at 320 k-points) on 16 vCPUs (AMD EPYC), summing to 2.3 min.", "BoltzTraP2, band interpolation and Boltzmann transport, 2 runs (8 atoms, 10 bands): 9 s (112 irreducible k-points) and 9 s (265 irreducible k-points) on 4 vCPUs (AMD EPYC).", "Together these used 38 vCPU-minutes."]}}